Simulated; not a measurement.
{"formula": "MnNiRh6", "space_group": "P4/mmm", "property": "magnetic ground state among collinear orders", "method": {"name": "r²SCAN", "program": "dft", "known_error": "On metals of V to Ni other than oxides and halides in our tests, it told rightly whether a magnet has a net moment or is an antiferromagnet in 82 of 96, made strong magnets' net moments 14% too large on average, and gave moments to 13 of 22 that have no magnetic order. Its competing phases and elements may have used any of our builds. Put on one zero, their energies agreed within 0.13 meV per atom in nine of ten, but about one magnetic run in fifty ended in another state."}, "notes": ["The moments are spins alone, and a site's is that within a sphere whose radius is about 0.4 of its atom's shortest bond.", "A label such as Rh1 counts that element's sites, in the structure's order.", "Plain r²SCAN's moments in the antiferromagnetic metals that we tested were about right where the measured ones are large, but 1 to 2 μB too high where those are about 2 μB or less. Plain r²SCAN also gives moments, small or large, to many metals that have no magnetic order."], "caution": "Some of these results are doubtful; see the notes after them.", "structure": {"cell": {"a": 5.334, "c": 3.765}, "sites": [["Mn", "1a", 0, 0, 0], ["Ni", "1c", 0.5, 0.5, 0], ["Rh", "2f", 0, 0.5, 0], ["Rh", "4k", 0.2528, 0.2528, 0.5]], "relaxed_in": "r²SCAN", "starting_structure": "a calculated one from the Alexandria database"}, "values": {"magnetic_order": "antiferromagnetic", "kind_of_order_is_decided_in_this_method": true, "net_moment_μB_per_formula_unit": 0.0, "site_moments_μB": {"Mn": [3.66, -3.66], "Ni": [1.01, -1.01], "Rh1": [0.16, -0.16]}, "list_of_orders": [{"order": "the ground state's order (spins opposed in all of the Mn–Mn pairs at 3.79 Å and none at 5.33 Å)", "energy_meV_per_magnetic_atom": -135}, {"order": "parallel spins on Mn with Ni opposed", "energy_meV_per_magnetic_atom": -105}, {"order": "spins opposed in all of the Mn–Mn pairs at 3.79 Å and half at 5.33 Å", "energy_meV_per_magnetic_atom": -92}, {"order": "spins opposed in none of the Mn–Mn pairs at 3.79 Å and half at 5.33 Å", "energy_meV_per_magnetic_atom": -91}, {"order": "parallel spins", "energy_meV_per_magnetic_atom": 0}]}, "ground_state": {"method": "r²SCAN", "program": "dft", "energy_above_hull_meV_per_atom": 36}, "notes_on_the_results": {"notes": ["By their coarse meshes of k-points, the list's energies can be several meV off.", "Spins are opposed in all of the Mn–Mn pairs at 3.77 Å and in all of the Ni–Ni pairs at 3.77 Å. The spins form alternating (001) layers, 3.8 Å apart.", "This is the lowest state found from seven collinear starts. The list's distances and energies, per Mn or Ni atom, are from rougher runs with fewer k-points, on the structure relaxed from parallel spins. With the two compared states relaxed and with the full k-points, this state lies 31 meV per Mn or Ni atom below the state whose large Mn spins are parallel. The list leaves out further states, from −81 up."]}}